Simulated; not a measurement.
{"series": "Ions by the loss of X from Cr(O)X2, in the gas", "what_changes": "the ligand X", "about": "These values are gathered from the members' own records, and the series may have further members that aren't given here. A pair of members is compared in the methods that have both. The methods disagree on it if two put it in opposite orders, each by more than any stated margin, and it's otherwise too close to tell if one is within that margin. Signs are counted likewise. A percentage is null where the mean size is within the margin. Agreement between methods doesn't show that they're right.", "quantities": [{"quantity": "the threshold at 0 K of dissociative attachment, with the electron on what is lost, in eV", "methods_and_checks": ["A threshold is the least energy that an electron has to bring for the parts at rest, with no barrier or resonance calculated, and a negative one means that the step gives out energy. Single points in PySCF, in a triple-zeta basis with diffuse functions (quadruple zeta for CCSD(T)), on ωB97X-D3(BJ) structures, with a shared spin–orbit shift and, unless the value is vertical, zero-point energy. A member may never have been made. Each ion has the lowest form that any start reached. Other isomers weren't searched for, and may lie lower. Thresholds of attachment aren't checked against measurements."], "members": [{"member": "e⁻ + CrOF2 → CrOF + F⁻ (X = F)", "note": "In the reference determinant of B2GP-PLYP-D3(BJ), CrOF2 is a mixture of spins (⟨S²⟩ is 2.41, against 2.00 for a pure triplet), which makes B2GP-PLYP-D3(BJ) less sure. In the reference determinant of B2GP-PLYP-D3(BJ), CrOF is a mixture of spins (⟨S²⟩ is 4.19, against 3.75 for a pure quartet), which makes B2GP-PLYP-D3(BJ) less sure.", "ωB97M-V": 1.53, "PBE0-D3(BJ)": 1.57, "r²SCAN-D4": 1.85, "B2GP-PLYP-D3(BJ)": 1.61, "CCSD(T)": 1.72}, {"member": "e⁻ + CrOCl2 → CrOCl + Cl⁻ (X = Cl)", "note": "In the reference determinant of B2GP-PLYP-D3(BJ), CrOCl2 is a mixture of spins (⟨S²⟩ is 2.37, against 2.00 for a pure triplet), which makes B2GP-PLYP-D3(BJ) less sure. In the reference determinant of B2GP-PLYP-D3(BJ), CrOCl is a mixture of spins (⟨S²⟩ is 4.22, against 3.75 for a pure quartet), which makes B2GP-PLYP-D3(BJ) less sure.", "ωB97M-V": -0.04, "PBE0-D3(BJ)": 0.06, "r²SCAN-D4": 0.28, "B2GP-PLYP-D3(BJ)": 0.49, "CCSD(T)": 0.22}, {"member": "e⁻ + CrOBr2 → CrOBr + Br⁻ (X = Br)", "note": "In the reference determinant of CCSD(T), CrOBr2 is a mixture of spins (⟨S²⟩ is 2.16, against 2.00 for a pure triplet), which makes CCSD(T) and B2GP-PLYP-D3(BJ) less sure. In the reference determinant of B2GP-PLYP-D3(BJ), CrOBr is a mixture of spins (⟨S²⟩ is 4.23, against 3.75 for a pure quartet), which makes B2GP-PLYP-D3(BJ) less sure.", "ωB97M-V": -0.39, "PBE0-D3(BJ)": -0.27, "r²SCAN-D4": -0.06, "B2GP-PLYP-D3(BJ)": 0.29, "CCSD(T)": -0.13}], "agreement": {"margin": 0.05, "all methods": {"on_each_member's_sign": {"agree": 1, "disagree": 1, "too_close_to_tell": 1}, "on_each_pair's_order": {"agree": 3, "disagree": 0}}, "PBE0-D3(BJ) against ωB97M-V": {"on_each_member's_sign": {"agree": 2, "disagree": 0, "too_close_to_tell": 1}, "on_each_pair's_order": {"agree": 3, "disagree": 0}, "mean_difference": 0.0867, "mean_absolute_difference_as_percent_of_the_mean_size": 13.3, "mean_absolute_difference_in_changes_between_members_as_percent_of_their_mean_size": 4.2}, "r²SCAN-D4 against ωB97M-V": {"on_each_member's_sign": {"agree": 2, "disagree": 0, "too_close_to_tell": 1}, "on_each_pair's_order": {"agree": 3, "disagree": 0}, "mean_difference": 0.323, "mean_absolute_difference_as_percent_of_the_mean_size": 49.5, "mean_absolute_difference_in_changes_between_members_as_percent_of_their_mean_size": 0.5}, "B2GP-PLYP-D3(BJ) against ωB97M-V": {"on_each_member's_sign": {"agree": 1, "disagree": 1, "too_close_to_tell": 1}, "on_each_pair's_order": {"agree": 3, "disagree": 0}, "mean_difference": 0.43, "mean_absolute_difference_as_percent_of_the_mean_size": 65.8, "mean_absolute_difference_in_changes_between_members_as_percent_of_their_mean_size": 31.2}, "CCSD(T) against ωB97M-V": {"on_each_member's_sign": {"agree": 2, "disagree": 0, "too_close_to_tell": 1}, "on_each_pair's_order": {"agree": 3, "disagree": 0}, "mean_difference": 0.237, "mean_absolute_difference_as_percent_of_the_mean_size": 36.2, "mean_absolute_difference_in_changes_between_members_as_percent_of_their_mean_size": 3.6}}}, {"quantity": "the threshold at 0 K of dissociative ionisation, in eV", "methods_and_checks": ["A threshold is the least energy that an electron has to bring for the parts at rest, with no barrier or resonance calculated, and a negative one means that the step gives out energy. Single points in PySCF, in a triple-zeta basis with diffuse functions (quadruple zeta for CCSD(T)), on ωB97X-D3(BJ) structures, with a shared spin–orbit shift and, unless the value is vertical, zero-point energy. A member may never have been made. Each ion has the lowest form that any start reached. Other isomers weren't searched for, and may lie lower. The check that follows covers only the members that are marked as within it. On 16 measured thresholds of dissociative ionisation (of halomethanes, three hydrides and three carbonyls), ωB97M-V is off by a mean of 0.25 eV (2.1%), which passes the limit of 3% that was set beforehand, as do its trends."], "members": [{"member": "e⁻ + CrOF2 → CrOF⁺ + F + 2 e⁻ (X = F)", "note": "In the reference determinant of B2GP-PLYP-D3(BJ), CrOF2 is a mixture of spins (⟨S²⟩ is 2.41, against 2.00 for a pure triplet), which makes B2GP-PLYP-D3(BJ) less sure. In the reference determinant of CCSD(T), CrOF⁺ is a mixture of spins (⟨S²⟩ is 2.27, against 2.00 for a pure triplet), which makes CCSD(T) and B2GP-PLYP-D3(BJ) less sure.", "ωB97M-V": 14.26, "PBE0-D3(BJ)": 14.23, "r²SCAN-D4": 14.5, "B2GP-PLYP-D3(BJ)": 14.48, "CCSD(T)": 14.39}, {"member": "e⁻ + CrOCl2 → CrOCl⁺ + Cl + 2 e⁻ (X = Cl)", "note": "The methods disagree on the spin of CrOCl⁺: the singlet is lower in B2GP-PLYP-D3(BJ), by up to 0.48 eV. The relaxed CrOCl⁺ is taken as the triplet in every method. In the reference determinant of B2GP-PLYP-D3(BJ), CrOCl2 is a mixture of spins (⟨S²⟩ is 2.37, against 2.00 for a pure triplet), which makes B2GP-PLYP-D3(BJ) less sure. Its own record has more doubts.", "ωB97M-V": 12.83, "PBE0-D3(BJ)": 12.86, "r²SCAN-D4": 13.01, "B2GP-PLYP-D3(BJ)": 13.14, "CCSD(T)": 12.9}, {"member": "e⁻ + CrOBr2 → CrOBr⁺ + Br + 2 e⁻ (X = Br)", "note": "The methods disagree on the spin of CrOBr⁺: the singlet is lower in B2GP-PLYP-D3(BJ), by up to 0.43 eV. The relaxed CrOBr⁺ is taken as the triplet in every method. In the reference determinant of CCSD(T), CrOBr2 is a mixture of spins (⟨S²⟩ is 2.16, against 2.00 for a pure triplet), which makes CCSD(T) and B2GP-PLYP-D3(BJ) less sure. Its own record has more doubts.", "ωB97M-V": 12.03, "PBE0-D3(BJ)": 12.13, "r²SCAN-D4": 12.27, "B2GP-PLYP-D3(BJ)": 12.45, "CCSD(T)": 12.16}], "agreement": {"margin": 0.05, "all methods": {"on_each_member's_sign": {"agree": 3, "disagree": 0}, "on_each_pair's_order": {"agree": 3, "disagree": 0}}, "PBE0-D3(BJ) against ωB97M-V": {"on_each_member's_sign": {"agree": 3, "disagree": 0}, "on_each_pair's_order": {"agree": 3, "disagree": 0}, "mean_difference": 0.0333, "mean_absolute_difference_as_percent_of_the_mean_size": 0.4, "mean_absolute_difference_in_changes_between_members_as_percent_of_their_mean_size": 5.8}, "r²SCAN-D4 against ωB97M-V": {"on_each_member's_sign": {"agree": 3, "disagree": 0}, "on_each_pair's_order": {"agree": 3, "disagree": 0}, "mean_difference": 0.22, "mean_absolute_difference_as_percent_of_the_mean_size": 1.7, "mean_absolute_difference_in_changes_between_members_as_percent_of_their_mean_size": 2.7}, "B2GP-PLYP-D3(BJ) against ωB97M-V": {"on_each_member's_sign": {"agree": 3, "disagree": 0}, "on_each_pair's_order": {"agree": 3, "disagree": 0}, "mean_difference": 0.317, "mean_absolute_difference_as_percent_of_the_mean_size": 2.4, "mean_absolute_difference_in_changes_between_members_as_percent_of_their_mean_size": 9.0}, "CCSD(T) against ωB97M-V": {"on_each_member's_sign": {"agree": 3, "disagree": 0}, "on_each_pair's_order": {"agree": 3, "disagree": 0}, "mean_difference": 0.11, "mean_absolute_difference_as_percent_of_the_mean_size": 0.8, "mean_absolute_difference_in_changes_between_members_as_percent_of_their_mean_size": 2.7}}}, {"quantity": "the threshold at 0 K of dissociative attachment, with the electron on what remains, in eV", "methods_and_checks": ["A threshold is the least energy that an electron has to bring for the parts at rest, with no barrier or resonance calculated, and a negative one means that the step gives out energy. Single points in PySCF, in a triple-zeta basis with diffuse functions (quadruple zeta for CCSD(T)), on ωB97X-D3(BJ) structures, with a shared spin–orbit shift and, unless the value is vertical, zero-point energy. A member may never have been made. Each ion has the lowest form that any start reached. Other isomers weren't searched for, and may lie lower. Thresholds of attachment aren't checked against measurements."], "members": [{"member": "e⁻ + CrOF2 → CrOF⁻ + F (X = F)", "note": "CCSD(T) is unsure, since its triples move it by 0.74 eV for this value. In the reference determinant of B2GP-PLYP-D3(BJ), CrOF2 is a mixture of spins (⟨S²⟩ is 2.41, against 2.00 for a pure triplet), which makes B2GP-PLYP-D3(BJ) less sure.", "ωB97M-V": 3.28, "PBE0-D3(BJ)": 3.22, "r²SCAN-D4": 3.66, "B2GP-PLYP-D3(BJ)": 3.14, "CCSD(T)": 3.62}, {"member": "e⁻ + CrOCl2 → CrOCl⁻ + Cl (X = Cl)", "note": "CCSD(T) is unsure, since its triples move it by 0.78 eV for this value. In the reference determinant of B2GP-PLYP-D3(BJ), CrOCl2 is a mixture of spins (⟨S²⟩ is 2.37, against 2.00 for a pure triplet), which makes B2GP-PLYP-D3(BJ) less sure.", "ωB97M-V": 1.6, "PBE0-D3(BJ)": 1.66, "r²SCAN-D4": 2.02, "B2GP-PLYP-D3(BJ)": 1.81, "CCSD(T)": 1.94}, {"member": "e⁻ + CrOBr2 → CrOBr⁻ + Br (X = Br)", "note": "ωB97M-V is 0.43 eV from CCSD(T) for this value, so the main value is unsure. CCSD(T) is unsure, since its triples move it by 0.79 eV for this value. Its own record has more doubts.", "ωB97M-V": 0.8, "PBE0-D3(BJ)": 0.98, "r²SCAN-D4": 1.35, "B2GP-PLYP-D3(BJ)": 1.25, "CCSD(T)": 1.23}], "agreement": {"margin": 0.05, "all methods": {"on_each_member's_sign": {"agree": 3, "disagree": 0}, "on_each_pair's_order": {"agree": 3, "disagree": 0}}, "PBE0-D3(BJ) against ωB97M-V": {"on_each_member's_sign": {"agree": 3, "disagree": 0}, "on_each_pair's_order": {"agree": 3, "disagree": 0}, "mean_difference": 0.06, "mean_absolute_difference_as_percent_of_the_mean_size": 5.3, "mean_absolute_difference_in_changes_between_members_as_percent_of_their_mean_size": 9.7}, "r²SCAN-D4 against ωB97M-V": {"on_each_member's_sign": {"agree": 3, "disagree": 0}, "on_each_pair's_order": {"agree": 3, "disagree": 0}, "mean_difference": 0.45, "mean_absolute_difference_as_percent_of_the_mean_size": 23.8, "mean_absolute_difference_in_changes_between_members_as_percent_of_their_mean_size": 6.9}, "B2GP-PLYP-D3(BJ) against ωB97M-V": {"on_each_member's_sign": {"agree": 3, "disagree": 0}, "on_each_pair's_order": {"agree": 3, "disagree": 0}, "mean_difference": 0.173, "mean_absolute_difference_as_percent_of_the_mean_size": 14.1, "mean_absolute_difference_in_changes_between_members_as_percent_of_their_mean_size": 23.8}, "CCSD(T) against ωB97M-V": {"on_each_member's_sign": {"agree": 3, "disagree": 0}, "on_each_pair's_order": {"agree": 3, "disagree": 0}, "mean_difference": 0.37, "mean_absolute_difference_as_percent_of_the_mean_size": 19.5, "mean_absolute_difference_in_changes_between_members_as_percent_of_their_mean_size": 3.6}}}]}